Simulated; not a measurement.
{"formula": "CoFeRhSe4", "space_group": "P4_122", "property": "relaxed structure and formation energy", "method": {"name": "r²SCAN", "program": "dft", "known_error": "On compounds other than oxides and halides in our tests, it missed measured formation enthalpies by 0.06 eV per atom and volumes by 1.6% on average. Its competing phases and elements may have used any of our builds. Put on one zero, their energies agreed within 0.13 meV per atom in nine of ten, but about one magnetic run in fifty ended in another state."}, "notes": ["A learned potential took the relaxation's first steps, and DFT finished it. No distortion of lower symmetry was looked for, except any that an order of spins or orbitals brings, so the crystal may be unstable against one.", "The hull is built from a list of measured and predicted phases of these elements, in the same method. Most of those were relaxed by a learned potential and then loosely by DFT, which in a few left the potential's cell as it was.", "In our tests the cohesive energies of 22 transition metals missed by 0.4 eV per atom on average, and a compound carries its elements' errors in proportion.", "A label such as Se1 counts that element's sites, in the structure's order.", "Our list of phases has no other structure of this formula, so none was compared.", "r²SCAN's large moments can open a gap in a chalcogenide or pnictide of Fe, Co or Ni that is really a metal, as FeSe is, though a real gap may also be over twice as wide.", "r²SCAN can choose the wrong magnetic order, or give one to a crystal that really has none."], "structure": {"cell": {"a": 7.232, "c": 10.228}, "sites": [["Co", "4a", 0, 0.2435, 0], ["Fe", "4c", 0.2523, 0.2523, 0.375], ["Rh", "4b", 0.5, 0.2421, 0], ["Se", "8d", 0.0175, 0.2406, 0.7654], ["Se", "8d", 0.2424, 0.4706, 0.992]], "relaxed_in": "r²SCAN", "before_relaxation": {"source": "a calculated one from the Open Quantum Materials Database", "space_group": "P4_122", "cell": {"a": 7.154, "c": 10.09}, "sites": [["Co", "4a", 0, 0.2474, 0], ["Fe", "4c", 0.2468, 0.2468, 0.375], ["Rh", "4b", 0.5, 0.2474, 0], ["Se", "8d", 0.0152, 0.2411, 0.7619], ["Se", "8d", 0.2407, 0.4824, 0.9972]]}}, "values": {"formation_energy_eV_per_atom": -0.396, "energy_above_hull_meV_per_atom": 41, "cohesive_energy_eV_per_atom": 3.96, "band_gap_eV": 0.08, "gap_is_direct": false, "least_direct_gap_eV": 0.28, "density_g_per_cm3": 6.62, "volume_Å3_per_atom": 19.11, "magnetic_order": "antiferromagnetic", "kind_of_order_is_decided_in_this_method": true, "net_moment_μB_per_formula_unit": 0.0, "dimensions_of_bonding": 3, "is_polar": false, "nearest_neighbours_Å": {"Co–Se": 2.39, "Fe–Se": 2.42, "Rh–Se": 2.48}, "neighbours": {"Co": "6 Se (2 at 2.39 and 4 at 2.40 Å) [CoSe₆ octahedron, angles 84 to 96°]", "Fe": "4 Se at 2.42 Å [FeSe₄ tetrahedron]", "Rh": "6 Se (2 at 2.48 and 4 at 2.49 Å) [RhSe₆ octahedron, angles 82 to 98°]", "Se1": "2 Co at 2.39 and 2.40 Å, 1 Fe at 2.42 Å and 1 Rh at 2.49 Å", "Se2": "1 Co at 2.40 Å, 1 Fe at 2.42 Å and 2 Rh at 2.48 and 2.49 Å"}, "shortest_distances_of_other_pairs_Å": {"Co–Co": 3.57, "Co–Rh": 3.61, "Rh–Rh": 3.67}, "lowest_mixture_of_other_formulas": [{"formula": "CoRh2Se4", "space_group": "Fd-3m", "share_of_atoms": 0.438, "formation_energy_eV_per_atom": -0.474, "structure_is_from": "our own calculations"}, {"formula": "Fe4Se5", "space_group": "P4/n", "share_of_atoms": 0.321, "formation_energy_eV_per_atom": -0.429, "structure_is_from": "our own calculations"}, {"formula": "Co3Se4", "space_group": "Fd-3m", "share_of_atoms": 0.188, "formation_energy_eV_per_atom": -0.339, "structure_is_from": "the Materials Project"}, {"formula": "RhSe2", "space_group": "Pnma", "share_of_atoms": 0.054, "formation_energy_eV_per_atom": -0.517, "structure_is_from": "the Materials Project"}], "energy_above_that_mixture_meV_per_atom": 41}, "notes_on_the_results": {"notes": ["Through its 6 Se, Co shares edges with 2 Co and 4 Rh, and corners with 6 Fe. Through its 4 Se, Fe shares corners with 6 Co and 6 Rh. Through its 6 Se, Rh shares edges with 4 Co and 2 Rh, and corners with 6 Fe.", "The formation energy is relative to ferromagnetic fcc Co (lower in r²SCAN than its usual form), ferromagnetic bcc Fe, fcc Rh and trigonal Se.", "The band gap is indirect, from R to M. The least direct gap lies at M."]}, "run_times": {"relaxation_and_ground_state": ["The learned potential PET-OMat, first guess at the structure, which DFT may not use (28 atoms): 9 s on 4 vCPUs (AMD EPYC).", "r²SCAN single point, 4 runs (28 atoms): from 65 s (36 k-points, light settings) to 3.5 min (36 k-points, spin-polarised) on 4 vCPUs (Intel Xeon), summing to 9.7 min.", "r²SCAN single point, 18 runs (spin-polarised): from 43 s (28 atoms, 36 k-points, light settings) to 4.0 min (28 atoms, 72 k-points, light settings) on 16 vCPUs (Intel Xeon), summing to 35 min.", "r²SCAN relaxation, 2 runs (28 atoms, spin-polarised): 1.8 min (36 k-points, 4 steps) and 2.6 min (72 k-points, 6 steps) on 16 vCPUs (Intel Xeon).", "r²SCAN single point with band energies, 3 runs (28 atoms, 72 k-points, spin-polarised): from 3.0 min (bands at 6 k-points) to 3.6 min (bands at 73 k-points) on 16 vCPUs (Intel Xeon), summing to 10 min.", "Together these used 14 vCPU-hours."]}}